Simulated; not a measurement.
{"stack_from_the_bottom_up": "Ir(111) | 6 atomic planes of Ta-terminated Ta2N(0001) | Ir(111)", "subject": "The electrical resistance and the adhesion of a thin crystalline layer between two conductors, as at the floor of a via in a chip's wiring.", "series": ["Conductors on both sides of 6 atomic planes of Ta-terminated Ta2N(0001) (what changes is the conductor, and with it the match of the lattices)", "Liners between two crystals of Ir(111) (what changes is the liner, which is one sheet, a film of about 1 nm, or a few such films)"], "method": {"structure": "Plane-wave PAW r²SCAN in our DFT code, at 0 K, with a smooth cutoff centred on 570 eV and no spin–orbit coupling. The slab has 132 atoms and 58 Å², with vacuum beyond it and a dipole correction. Its crystals share one plane lattice, at which each bulk was relaxed along the normal. Each lead's outer planes keep that bulk's spacing, and the upper ones move as one block. The rest was relaxed with 12 k-points in the plane and 0.2 eV of Gaussian smearing, without spin.", "search": "The learned potentials PET-MAD-XS and PET-MAD proposed forms, in 495 relaxations and short anneals. Those varied each crystal's translation and twin, and the number of each lead's atoms at its face (by whole formula units), which come from or go to its bulk. 2 of 2 independent searches ended within 0.01 J/m² of PET-MAD's lowest. r²SCAN relaxed 3 forms, and the lowest that kept both leads' crystals whole is given. The faces, their terminations and orientation, and the repeat were chosen, and not searched. The interfaces were kept sharp, so mixing and reaction weren't tried.", "resistance": "Landauer transmission at zero bias between two semi-infinite perfect crystals, from plane-wave PAW DFT in our DFT code, in r²SCAN, PBEsol, LAK (the meta-GGA of Lebeda, Aschebrock and Kümmel) and PBEsol+SOC (with spin–orbit coupling), all on one structure. The junction's potential comes from a slab of 222 atoms, with about 15 Å or more of each crystal, k-points that span 38 Å or more, a Gaussian smearing of 0.1 eV and no search for lower electronic states. Each crystal's potential comes from a bulk run of its own. The plane waves fade out smoothly around 570 eV in r²SCAN, 480 eV in PBEsol, 570 eV in LAK and 480 eV in PBEsol+SOC. The conductance per area, G, is averaged over the electrons' energies at 300 K, with the atoms at rest, and is summed over 100 inequivalent k-points in r²SCAN, on a fixed mesh of 14×14. With G₁ and G₂ the perfect crystals' ballistic conductances, the specific resistance is 1/G − (1/G₁ + 1/G₂)/2, a formula that takes the arriving electrons' directions to be randomised. 1 fΩ m² is 10⁻¹⁵ Ω m².", "adhesion": "The work of adhesion parts two materials. A bare lead is left with a perfect, pure face, for which any atoms come from or go to its bulk, and a film stays on its other side. The stack has the same layers from both ends, so only its upper side was parted. Each half keeps the stack's plane lattice, and was shaken and relaxed by r²SCAN, with no search for reconstructions. The energies are single points with 28 k-points and 0.15 eV of smearing, extrapolated to none, each with a search for lower electronic states, which tries other magnetic orders in r²SCAN only. PBEsol and RPBE use r²SCAN's structures, scaled evenly to their own mean volume of the two leads."}, "checks_and_errors": {"resistance": "This method missed its lab check. On sharp joins of 27 pairs of elemental metals, the main method differed from the resistances measured in cold, mostly sputtered multilayers by a factor of 1.8 on average, with 16 too high, and several off by over threefold. A magnet counted by a quarter of the sum of its two spins' resistances. Without the 4 pairs that mix most in those samples the mean factor was 1.6. Where two pairs' measurements differ by over 75%, it ordered them rightly 83% of the time. Through a layer of h-BN it was many orders of magnitude under the one measurement, whose transferred sheet may not have been in clean contact. We found no usable measurement for a conducting liner, a residue or a compound's join. As a second code, SIESTA with TBtrans repeated 88 of our smaller junctions in PBEsol, on the same structures and by the same formula. Of those, 53 had a liner or residue, and 81 were drawn at random. It gave no result on 2 more. It hadn't finished 2 more. Our DFT code's whole resistance differed from SIESTA's by a median 1.9%, and by at most 17%.", "adhesion": "Works of adhesion missed our lab check, on 12 similar pairs, nearly all with Cu. Clean cells at 0 K differed from the measurements, most of which were made hot, by 99% of their size on average (10 too high).", "our_tests_of_these_stacks": "In 12 stacks, longer leads with refined k-points moved the resistance by under 4%, but by 9% through graphene. In eight, denser k-points moved the work by under 1%. Relaxing 4 Å more of each lead moved the work by up to 3%, and the resistance by up to 4% in six joins and by 5, 9 and 21% through three crystalline films. In 11 such stacks drawn at random, a search of twice the effort from another seed found a form over 0.01 J/m² lower once, by 0.08 J/m². The match matters more: Mo(001) | TiN(001) | Mo(001) had about three times the resistance and twice the adhesion with Mo[100] along TiN[110], atom for atom, as with their cube axes aligned, at 8:9 cells.", "limits": "The film has no vacancies or grain boundaries, and its atoms are at rest, so it lacks a real film's own resistivity, and its resistance needn't rise with its thickness. A real liner is often amorphous, off its formula or oxidised. A small repeat has no widely spaced misfit dislocations, and fixes the crystals' orientation and strain."}, "layers_in_r²SCAN": {"lower Ir": {"crystal": "fcc", "surface_cells": 9, "principal_strains_in_the_plane_percent": [-0.1, -0.1], "strain_along_the_normal_percent": 0.1}, "Ta2N": {"crystal": "anti-CdI2 type", "surface_cells": 7, "principal_strains_in_the_plane_percent": [0.2, 0.2], "height_from_its_lowest_atom_to_its_highest_A": 7.48, "mean_and_largest_distance_of_an_atom_from_its_crystal's_site_A": [0.06, 0.13], "least_angle_between_its_closest_rows_of_metal_atoms_and_those_of_the_crystal_below_deg": 19}, "upper Ir": {"crystal": "fcc", "surface_cells": 9, "principal_strains_in_the_plane_percent": [-0.1, -0.1], "strain_along_the_normal_percent": 0.1, "least_angle_between_its_closest_rows_of_metal_atoms_and_those_of_the_crystal_below_deg": 19, "orientation": "the lower lead's"}, "atoms_added_to_the_lower_and_the_upper_lead's_perfect_face": [0, 0]}, "resistance": {"by_method": {"r²SCAN": {"specific_resistance_fOhm_m2": 1.3, "conductance_per_fOhm_m2": 0.5471, "perfect_crystal's_ballistic_conductance_per_fOhm_m2": 1.9, "percent_of_channels_reflected": 71.2, "change_in_the_resistance_on_every_other_k_point_percent": -0.2}, "PBEsol": {"specific_resistance_fOhm_m2": 1.26, "conductance_per_fOhm_m2": 0.5604, "perfect_crystal's_ballistic_conductance_per_fOhm_m2": 1.9, "percent_of_channels_reflected": 70.5, "change_in_the_resistance_on_every_other_k_point_percent": -0.1}, "LAK": {"specific_resistance_fOhm_m2": 1.33, "conductance_per_fOhm_m2": 0.537, "perfect_crystal's_ballistic_conductance_per_fOhm_m2": 1.86, "percent_of_channels_reflected": 71.2, "change_in_the_resistance_on_every_other_k_point_percent": 0.2}, "PBEsol+SOC": {"specific_resistance_fOhm_m2": 1.35, "conductance_per_fOhm_m2": 0.5254, "perfect_crystal's_ballistic_conductance_per_fOhm_m2": 1.81, "percent_of_channels_reflected": 71.0, "change_in_the_resistance_on_every_other_k_point_percent": -2.0}}, "range_across_methods_as_percent_of_their_mean": 7.2, "what_it_adds_to_a_via_of_10_by_10_nm_in_r²SCAN_ohm": 13.0}, "adhesion": {"Ta2N | upper Ir": {"work_of_adhesion_J_m2": {"r²SCAN": 5.93, "PBEsol": 6.07, "RPBE": 5.11}, "work_functions_of_the_parted_faces_in_r²SCAN_eV": {"lower half": 4.91, "upper half": 5.57}}}, "other_low_forms": [{"upper_lead's_orientation": "turned by 180° about the normal from the given form's", "r²SCAN_energy_over_the_given_form_J_m2": 0.026, "r²SCAN_specific_resistance_fOhm_m2": 1.39}], "with_copper_for_comparison": {"Cu(111) | 6 atomic planes of Ta-terminated Ta2N(0001) | Cu(111)": {"specific_resistance_fOhm_m2": {"r²SCAN": 1.85, "PBEsol": 1.7, "LAK": 1.87}, "work_of_adhesion_J_m2": {"r²SCAN": 3.95, "PBEsol": 4.19, "RPBE": 3.22}}}, "bonds_and_charges_in_r²SCAN": {"lower Ir | Ta2N": {"spacing_of_the_two_first_layers_A": 2.24, "their_ranges_of_heights_A": [0.16, 0.06], "pairs_of_the_two_materials": {"Ir-N": {"shortest_A": 3.58}, "Ir-Ta": {"shortest_A": 2.46, "within_3.43_A": {"per_nm2": 41.7, "mean_A": 2.87}}}, "atoms_at_the_interface": {"lower Ir": {"Ir": {"atoms": 9, "mean_bader_charge_e": -0.46}}, "Ta2N": {"Ta": {"atoms": 7, "mean_bader_charge_e": 1.51}}}}, "Ta2N | upper Ir": {"spacing_of_the_two_first_layers_A": 2.24, "their_ranges_of_heights_A": [0.06, 0.16], "pairs_of_the_two_materials": {"N-Ir": {"shortest_A": 3.59}, "Ta-Ir": {"shortest_A": 2.46, "within_3.43_A": {"per_nm2": 41.7, "mean_A": 2.87}}}, "atoms_at_the_interface": {"Ta2N": {"Ta": {"atoms": 7, "mean_bader_charge_e": 1.51}}, "upper Ir": {"Ir": {"atoms": 9, "mean_bader_charge_e": -0.46}}}}, "the leads' deeper relaxed planes": {"lower Ir": {"Ir": {"atoms": 18, "mean_bader_charge_e": 0.0}}, "upper Ir": {"Ir": {"atoms": 18, "mean_bader_charge_e": 0.0}}}, "net_bader_charge_e_per_nm2": {"lower Ir": -7.4, "Ta2N": 14.8, "upper Ir": -7.4}}, "structure": {"about": "The relaxed slab. Its first 18 atoms and its next 18 are perfect crystal, which the lower and the upper lead continue.", "cell_A": [[8.1485, 0.0, 0.0], [-4.0742, 7.0568, 0.0], [0.0, 0.0, 43.0]], "atoms_A": [["Ir", 2.716, 3.136, 8.721], ["Ir", 1.358, 5.489, 8.721], ["Ir", 4.074, 0.784, 8.721], ["Ir", 5.432, 3.136, 8.721], ["Ir", 4.074, 5.489, 8.721], ["Ir", 6.79, 0.784, 8.721], ["Ir", 0.0, 3.136, 8.721], ["Ir", -1.358, 5.489, 8.721], ["Ir", 1.358, 0.784, 8.721], ["Ir", 1.358, 3.92, 6.5], ["Ir", 0.0, 6.273, 6.5], ["Ir", 2.716, 1.568, 6.5], ["Ir", 4.074, 3.92, 6.5], ["Ir", 2.716, 6.273, 6.5], ["Ir", 5.432, 1.568, 6.5], ["Ir", -1.358, 3.92, 6.5], ["Ir", -2.716, 6.273, 6.5], ["Ir", 0.0, 1.568, 6.5], ["Ir", 3.503, 2.237, 34.056], ["Ir", 2.145, 4.589, 34.056], ["Ir", 0.787, 6.941, 34.056], ["Ir", 6.219, 2.237, 34.056], ["Ir", 4.861, 4.589, 34.056], ["Ir", 3.503, 6.941, 34.056], ["Ir", 0.787, 2.237, 34.056], ["Ir", -0.571, 4.589, 34.056], ["Ir", -1.93, 6.941, 34.056], ["Ir", 4.861, 1.453, 36.277], ["Ir", 3.503, 3.805, 36.277], ["Ir", 2.145, 6.157, 36.277], ["Ir", -0.571, 1.453, 36.277], ["Ir", -1.93, 3.805, 36.277], ["Ir", -3.288, 6.157, 36.277], ["Ir", 2.145, 1.453, 36.277], ["Ir", 0.787, 3.805, 36.277], ["Ir", -0.571, 6.157, 36.277], ["Ir", 6.773, 0.825, 15.476], ["Ir", 5.469, 3.135, 15.484], ["Ir", 4.133, 5.394, 15.453], ["Ir", 1.315, 0.692, 15.33], ["Ir", -0.021, 3.107, 15.48], ["Ir", -1.264, 5.5, 15.322], ["Ir", 4.014, 0.864, 15.328], ["Ir", 2.608, 3.138, 15.453], ["Ir", 1.411, 5.59, 15.453], ["Ir", 5.424, 1.59, 13.149], ["Ir", 4.049, 3.903, 13.137], ["Ir", 2.745, 6.265, 13.137], ["Ir", -0.015, 1.557, 13.149], ["Ir", -1.34, 3.918, 13.148], ["Ir", -2.707, 6.225, 13.118], ["Ir", 2.667, 1.587, 13.119], ["Ir", 1.352, 3.955, 13.139], ["Ir", 0.037, 6.309, 13.12], ["Ir", 4.065, 2.347, 10.92], ["Ir", 2.716, 4.707, 10.919], ["Ir", 5.447, 0.013, 10.914], ["Ir", -1.359, 2.354, 10.924], ["Ir", 5.433, 4.687, 10.915], ["Ir", 0.01, 0.0, 10.92], ["Ir", 1.341, 2.364, 10.914], ["Ir", -0.001, 4.716, 10.92], ["Ir", 2.717, 0.001, 10.919], ["Ta", 0.999, 4.321, 17.649], ["Ta", -2.049, 5.399, 17.659], ["Ta", 3.246, 6.401, 17.646], ["Ta", 4.516, 0.243, 17.659], ["Ta", 1.631, 1.444, 17.654], ["Ta", -1.35, 2.356, 17.702], ["Ta", 3.917, 3.412, 17.65], ["N", 2.163, 3.075, 19.019], ["N", -0.778, 4.089, 18.906], ["N", 4.417, 5.046, 19.01], ["N", 1.592, 6.013, 19.014], ["N", 2.724, 0.008, 18.898], ["N", -0.143, 1.003, 18.913], ["N", 5.011, 1.987, 18.915], ["Ta", 2.728, 4.715, 20.259], ["Ta", -0.197, 5.708, 20.191], ["Ta", -3.101, 6.747, 20.192], ["Ta", 6.215, 0.689, 20.214], ["Ta", 3.322, 1.68, 20.205], ["Ta", 0.382, 2.692, 20.207], ["Ta", 5.642, 3.696, 20.196], ["Ta", 0.984, 4.383, 22.585], ["Ta", -1.941, 5.377, 22.518], ["Ta", 3.293, 6.396, 22.582], ["Ta", 4.479, 0.343, 22.57], ["Ta", 1.539, 1.354, 22.572], ["Ta", -1.354, 2.345, 22.563], ["Ta", 3.887, 3.345, 22.585], ["N", 2.137, 3.026, 23.879], ["N", -0.805, 4.078, 23.763], ["N", 4.519, 5.045, 23.768], ["N", 1.564, 6.002, 23.87], ["N", -1.376, 7.017, 23.758], ["N", -0.15, 1.048, 23.863], ["N", 5.005, 2.031, 23.863], ["Ta", 2.836, 4.694, 25.118], ["Ta", -0.212, 5.769, 25.129], ["Ta", -3.129, 6.679, 25.127], ["Ta", 6.211, 0.677, 25.076], ["Ta", 3.231, 1.59, 25.122], ["Ta", 0.347, 2.794, 25.12], ["Ta", 5.69, 3.688, 25.131], ["Ir", 6.236, 2.2, 27.302], ["Ir", 3.465, 6.944, 27.293], ["Ir", 4.802, 4.686, 27.325], ["Ir", 3.545, 2.329, 27.45], ["Ir", 0.808, 6.973, 27.298], ["Ir", 2.049, 4.578, 27.453], ["Ir", 0.846, 2.158, 27.449], ["Ir", -1.82, 6.943, 27.324], ["Ir", -0.625, 4.491, 27.323], ["Ir", -0.564, 1.433, 29.628], ["Ir", -3.263, 6.177, 29.64], ["Ir", -1.959, 3.815, 29.64], ["Ir", 4.876, 1.466, 29.629], ["Ir", 2.126, 6.161, 29.629], ["Ir", 3.494, 3.854, 29.66], ["Ir", 2.194, 1.435, 29.658], ["Ir", -0.565, 6.124, 29.639], ["Ir", 0.749, 3.77, 29.657], ["Ir", 0.795, 0.675, 31.857], ["Ir", -1.93, 5.372, 31.858], ["Ir", -0.586, 3.009, 31.863], ["Ir", 6.22, 0.667, 31.854], ["Ir", 3.502, 5.392, 31.862], ["Ir", 4.851, 3.023, 31.857], ["Ir", 3.52, 0.657, 31.863], ["Ir", 0.788, 5.362, 31.857], ["Ir", 2.144, 3.02, 31.858]]}, "run_times": ["r²SCAN relaxation of a bulk crystal, in our DFT code (1 atoms): 6 s on 8 vCPUs (AMD EPYC).", "r²SCAN relaxation of a bulk crystal, in our DFT code (3 atoms): 14 s on 16 vCPUs (AMD EPYC).", "r²SCAN relaxation of the bulk crystals on their common plane lattice, in our DFT code (3 atoms): 49 s on 16 vCPUs (AMD EPYC).", "search for the stack's forms with the learned potentials PET-MAD-XS and PET-MAD, 2 runs (132 atoms): 440 to 723 s each on 16 vCPUs (AMD EPYC).", "r²SCAN relaxation of the stack, in our DFT code, 2 runs (132 atoms): 4,010 to 4,287 s each on 16 vCPUs (Intel Xeon).", "r²SCAN relaxation of the stack, in our DFT code, in which at least one calculation stopped for want of memory (132 atoms): 816 s on 16 vCPUs (AMD EPYC).", "r²SCAN relaxation of the stack, in our DFT code (132 atoms): 727 s on 32 vCPUs (AMD EPYC).", "r²SCAN single point, in our DFT code, 3 runs (87 to 132 atoms): 87 to 143 s each on one H100.", "r²SCAN relaxation of one of the parted halves, in our DFT code, 2 runs (45 to 87 atoms): 84 to 282 s each on 16 vCPUs (AMD EPYC).", "r²SCAN single point, in our DFT code, in which at least one calculation stopped for want of memory: 590 s on 16 vCPUs (AMD EPYC).", "PBEsol relaxation of a bulk crystal, in our DFT code (1 atoms): 5 s on 8 vCPUs (AMD EPYC).", "PBEsol single point, in our DFT code, in which at least one calculation stopped for want of memory: 851 s on 16 vCPUs (Intel Xeon).", "PBEsol single point, in our DFT code (87 atoms): 493 s on 32 vCPUs (AMD EPYC).", "RPBE relaxation of a bulk crystal, in our DFT code (1 atoms): 5 s on 8 vCPUs (AMD EPYC).", "RPBE single point, in our DFT code, in which at least one calculation stopped for want of memory: 771 s on 16 vCPUs (Intel Xeon).", "RPBE single point, in our DFT code (87 atoms): 903 s on 32 vCPUs (Intel Xeon).", "r²SCAN single point, in our DFT code (45 atoms): 946 s on 16 vCPUs (AMD EPYC).", "PBEsol single point, in our DFT code (45 atoms): 1,050 s on 16 vCPUs (Intel Xeon).", "RPBE single point, in our DFT code (45 atoms): 1,321 s on 16 vCPUs (Intel Xeon).", "PBEsol single point, in our DFT code (132 atoms): 70 s on one H100.", "RPBE single point, in our DFT code (132 atoms): 75 s on one H100.", "r²SCAN transmission in our DFT code, 2 runs (222 atoms): 153 to 159 s each on one H100.", "PBEsol transmission in our DFT code (222 atoms): 115 s on one H100.", "LAK transmission in our DFT code (222 atoms): 163 s on one H100.", "transmission in our DFT code, with no result as it ran out of memory: 160 s on one H100.", "PBEsol+SOC transmission in our DFT code, in which at least one calculation stopped for want of memory: 7 s on 32 vCPUs (Intel Xeon).", "PBEsol+SOC transmission in our DFT code (222 atoms): 645 s on one H100."]}